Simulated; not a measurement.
{"formula": "Zr2MnPd", "space_group": "P4/mmm", "property": "relaxed structure and formation energy", "method": {"name": "r²SCAN", "program": "dft", "known_error": "On magnetic metals in our tests, it missed measured formation enthalpies by 0.08 eV per atom and volumes by 2% on average. Its competing phases and elements may have used any of our builds. Put on one zero, their energies agreed within 0.13 meV per atom in nine of ten, but about one magnetic run in fifty ended in another state."}, "notes": ["A learned potential took the relaxation's first steps, and DFT finished it. No distortion of lower symmetry was looked for, except any that an order of spins or orbitals brings, so the crystal may be unstable against one.", "The hull is built from a list of measured and predicted phases of these elements, in the same method. Most of those were relaxed by a learned potential and then loosely by DFT, which in a few left the potential's cell as it was.", "In our tests the cohesive energies of 22 transition metals missed by 0.4 eV per atom on average, and a compound carries its elements' errors in proportion.", "The states at the Fermi level are averaged over about 0.1 eV.", "The formation energy is relative to ω-Zr (lower in r²SCAN than its usual form), antiferromagnetic δ-Mn (lower in r²SCAN than its usual form) and fcc Pd (ferromagnetic in r²SCAN, unlike the real metal; the moments lower that metal by about 10 meV per Pd atom).", "r²SCAN can give a metal moments that are too large, or that the real one lacks, and can choose the wrong order."], "structure": {"cell": {"a": 3.159, "c": 7.464}, "sites": [["Zr", "2g", 0, 0, 0.2512], ["Mn", "1c", 0.5, 0.5, 0], ["Pd", "1d", 0.5, 0.5, 0.5]], "relaxed_in": "r²SCAN", "before_relaxation": {"source": "a calculated one from the Alexandria database", "space_group": "P4/mmm", "cell": {"a": 3.22, "c": 6.759}, "sites": [["Zr", "2g", 0, 0, 0.2299], ["Mn", "1c", 0.5, 0.5, 0], ["Pd", "1d", 0.5, 0.5, 0.5]]}}, "values": {"formation_energy_eV_per_atom": -0.354, "energy_above_hull_meV_per_atom": 64, "cohesive_energy_eV_per_atom": 5.03, "band_gap_eV": 0.0, "states_at_fermi_level_per_eV_per_atom": 0.6, "unenhanced_sommerfeld_coefficient_mJ_per_K2_per_mol_of_atoms": 1.41, "density_g_per_cm3": 7.66, "volume_Å3_per_atom": 18.62, "magnetic_order": "ferrimagnetic", "kind_of_order_is_decided_in_this_method": true, "net_moment_μB_per_formula_unit": 1.8, "dimensions_of_bonding": 3, "is_polar": false, "nearest_neighbours_Å": {"Zr–Pd": 2.91, "Zr–Mn": 2.92}, "neighbours": {"Zr": "4 Pd at 2.91 Å, 4 Mn at 2.92 Å and 6 Zr (4 at 3.16, 1 at 3.71 and 1 at 3.75 Å)", "Mn": "8 Zr at 2.92 Å and 4 Mn at 3.16 Å [cuboctahedron]", "Pd": "8 Zr at 2.91 Å and 4 Pd at 3.16 Å [cuboctahedron]"}, "shortest_distances_of_other_pairs_Å": {"Mn–Pd": 3.73}, "lowest_mixture_of_other_formulas": [{"formula": "ZrMn2", "space_group": "P6_3/mmc", "share_of_atoms": 0.375, "formation_energy_eV_per_atom": -0.171, "structure_is_from": "the Materials Project"}, {"formula": "Zr2Pd", "space_group": "I4/mmm", "share_of_atoms": 0.375, "formation_energy_eV_per_atom": -0.49, "structure_is_from": "the Materials Project"}, {"formula": "ZrPd", "space_group": "Cmcm", "share_of_atoms": 0.25, "formation_energy_eV_per_atom": -0.68, "structure_is_from": "the Materials Project"}], "energy_above_that_mixture_meV_per_atom": 64}, "notes_on_the_results": {"notes": ["Another structure of this formula, one built by analogy with a form of Zr₂TcPd, in space group Fm-3m, lies 103 meV per atom above the crystal."]}, "run_times": {"relaxation_and_ground_state": ["The learned potential PET-OMat, first guess at the structure, which DFT may not use (4 atoms): 9 s on 4 vCPUs (AMD EPYC).", "r²SCAN single point, 3 runs (4 atoms, spin-polarised): from 13 s (128 k-points) to 24 s (576 k-points, light settings) on 4 vCPUs (AMD EPYC), summing to 55 s.", "r²SCAN relaxation, 2 runs (4 atoms, spin-polarised): 19 s (486 k-points, 5 steps) and 41 s (512 k-points, 11 steps) on 4 vCPUs (AMD EPYC).", "r²SCAN relaxation, 8 runs (spin-polarised): from 17 s (8 atoms, 288 k-points, 7 steps) to 1.8 min (16 atoms, 900 k-points, 5 steps) on 16 vCPUs (AMD EPYC), summing to 4.9 min.", "r²SCAN single point, 11 runs (spin-polarised): from 11 s (4 atoms, 576 k-points, light settings) to 42 s (16 atoms, 144 k-points, light settings) on 4 vCPUs (AMD EPYC), summing to 3.8 min.", "r²SCAN single point, 3 runs (spin-polarised): from 18 s (16 atoms, 144 k-points, light settings) to 57 s (16 atoms, 900 k-points) on 16 vCPUs (AMD EPYC), summing to 96 s.", "r²SCAN single point with band energies (4 atoms, 3,600 k-points, bands at 270 k-points, spin-polarised): 13 s on 16 vCPUs (AMD EPYC).", "Together these used 2.2 vCPU-hours."]}}